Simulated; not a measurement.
{"formula": "TlYVCl6", "space_group": "P-31c", "property": "electric field gradients and quadrupole couplings", "method": {"name": "r²SCAN+U+rVV10 (U = 1 eV on V)", "program": "dft", "known_error": "In our tests on 74 crystals, none a known magnet or with a U, 83 quadrupole couplings lay typically 10% from the measured ones, but small ones can be far off, and in four salts with nearly degenerate d orbitals Fe's Mössbauer splittings were mostly 1.6 to 3 times too large."}, "notes": ["The gradients are for atoms at rest. Vzz is the tensor's principal value of largest size. A coupling is the size of eQVzz/h, for the isotope's tabulated quadrupole moment Q (Stone, IAEA, INDC(NDS)-0833, 2021).", "Spin–orbit coupling is left out, which can move the gradients at and beside Tl. In our tests it moved some heavy elements' by next to nothing, and Bi's in Bi₂Se₃ by over half.", "We haven't compared a gradient at Tl with measurement, so the known error doesn't cover it.", "The gradients are those of the magnetic state, whose order, uneven filling of the orbitals or slight distortion can give a site a gradient or an asymmetry that the structure's symmetry forbids. Where it makes a site's atoms differ, the largest is given. An NQR line leaves out the hyperfine field of that order, which would split it.", "The remaining notes are on the crystal's structure and ground state.", "In our tests on five chlorides and bromides, the gap in r²SCAN with a U was up to 1.5 eV too narrow.", "With spin–orbit coupling a gap in r²SCAN+U+rVV10 is usually too narrow, so it needn't be nearer the real one than the gap without.", "r²SCAN+U+rVV10 can choose the wrong magnetic order, or give one to a crystal that really has none."], "caution": "The crystal's structure or ground state is in some doubt; see the notes after the results.", "values": {"sites": {"Tl": {"Vzz_1e21_V_per_m2": -4.12, "asymmetry": 0.0}, "Y": {"Vzz_1e21_V_per_m2": 1.2, "asymmetry": 0.0}, "V": {"Vzz_1e21_V_per_m2": -0.128, "asymmetry": 0.0, "isotope": "51V", "quadrupole_coupling_size_MHz": 0.16, "highest_NQR_line_MHz": 0.034}, "Cl": {"Vzz_1e21_V_per_m2": -5.39, "asymmetry": 0.54, "Vzz_axis": "at 89° to its shortest bond (to V)", "isotope": "35Cl", "quadrupole_coupling_size_MHz": 10.7, "highest_NQR_line_MHz": 5.58}}}, "structure": {"cell": {"a": 6.65, "c": 13.768}, "sites": [["Tl", "2b", 0, 0, 0], ["Y", "2c", "1/3", "2/3", 0.25], ["V", "2d", "2/3", "1/3", 0.25], ["Cl", "12i", 0.0156, 0.3767, 0.6432]], "relaxed_in": "r²SCAN+U+rVV10 (U = 1 eV on V)", "starting_structure": "a calculated one from the Alexandria database"}, "ground_state": {"method": "r²SCAN+U+rVV10", "program": "dft", "energy_above_hull_meV_per_atom": 41, "magnetic_order": "antiferromagnetic", "kind_of_order_is_decided_in_this_method": false}, "notes_on_the_results": {"notes": ["By Löwdin's projections, Cl's p orbital along the axis of Vzz holds 1.90 electrons, and the two across it 1.80 each on average. These counts move charge from anions to cations, so they compare only between sites with like neighbours, and to about 0.03 electron. In our tests an imbalance of under 0.2 electron followed the gradient poorly.", "The remaining notes are on the crystal's structure and ground state.", "The magnetic order is undecided, since the lowest states are too close to rank with confidence.", "The gap depends on the order: in r²SCAN+U+rVV10 and on the same k-points, another state, with a net moment of 3.0 μB per formula unit, has a gap that is 0.12 eV narrower."]}, "run_times": {"this_property": ["r²SCAN+U+rVV10 single point with electric field gradients (18 atoms, 108 k-points, spin-polarised): 39 s on 16 vCPUs (Intel Xeon).", "r²SCAN+U+rVV10 single point (18 atoms, 108 k-points, spin-polarised): 68 s on 16 vCPUs (Intel Xeon).", "Together these used 29 vCPU-minutes."]}}